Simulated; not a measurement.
{"formula": "LaRh2Ga3", "space_group": "P6/mmm", "property": "relaxed structure and formation energy", "method": {"name": "r²SCAN", "program": "dft", "known_error": "On alloys and other crystals with few anions or none in our tests, it missed measured formation enthalpies by 0.05 eV per atom and volumes by 1.5% on average. Its competing phases and elements may have used any of our builds. Put on one zero, their energies agreed within 0.13 meV per atom in nine of ten, but about one magnetic run in fifty ended in another state."}, "notes": ["A learned potential took the relaxation's first steps, and DFT finished it. No distortion of lower symmetry was looked for, except any that an order of spins or orbitals brings, so the crystal may be unstable against one.", "The hull is built from a list of measured and predicted phases of these elements, in the same method. Most of those were relaxed by a learned potential and then loosely by DFT, which in a few left the potential's cell as it was.", "In our tests the cohesive energies of 22 transition metals missed by 0.4 eV per atom on average, and a compound carries its elements' errors in proportion.", "The states at the Fermi level are averaged over about 0.1 eV.", "The formation energy is relative to double hcp La, fcc Rh and α-Ga."], "values": {"formation_energy_eV_per_atom": -0.76, "energy_above_hull_meV_per_atom": 80, "cohesive_energy_eV_per_atom": 4.65, "band_gap_eV": 0.0, "states_at_fermi_level_per_eV_per_atom": 0.82, "unenhanced_sommerfeld_coefficient_mJ_per_K2_per_mol_of_atoms": 1.93, "density_g_per_cm3": 8.57, "volume_Å3_per_atom": 17.88, "magnetic_order": "none", "dimensions_of_bonding": 3, "is_polar": false, "nearest_neighbours_Å": {"Rh–Ga": 2.6, "La–Rh": 3.17}, "neighbours": {"La": "6 Rh at 3.17 Å, 12 Ga at 3.43 Å and 2 La at 4.12 Å", "Rh": "6 Ga at 2.60 Å, 3 La at 3.17 Å and 3 Rh at 3.17 Å", "Ga": "4 Rh at 2.60 Å, 4 Ga at 2.74 Å and 4 La at 3.43 Å [icosahedron]"}, "lowest_mixture_of_other_formulas": [{"formula": "La2Rh3Ga5", "space_group": "Ibam", "share_of_atoms": 0.833, "formation_energy_eV_per_atom": -0.862, "structure_is_from": "Alexandria"}, {"formula": "RhGa", "space_group": "Pm-3m", "share_of_atoms": 0.167, "formation_energy_eV_per_atom": -0.727, "structure_is_from": "the Materials Project"}], "energy_above_that_mixture_meV_per_atom": 80}, "structure": {"cell": {"a": 5.486, "c": 4.116}, "sites": [["La", "1a", 0, 0, 0], ["Rh", "2c", "1/3", "2/3", 0], ["Ga", "3g", 0.5, 0, 0.5]], "relaxed_in": "r²SCAN", "before_relaxation": {"source": "a calculated one from the Alexandria database", "space_group": "P6/mmm", "cell": {"a": 5.512, "c": 4.165}, "sites": [["La", "1a", 0, 0, 0], ["Rh", "2c", "1/3", "2/3", 0], ["Ga", "3g", 0.5, 0, 0.5]]}}, "notes_on_the_results": {"notes": ["Another structure of this formula, one from Alexandria in space group Cmcm, lies 68 meV per atom below the crystal. That structure has a formation energy of −0.828 eV per atom and 18.2 Å³ per atom, and is listed with 12 atoms in its primitive cell. On its own mesh of k-points, that structure's gap is zero in r²SCAN.", "No lower state came from starting with parallel or opposed spins. The relaxation ended with a net 0.15 μB in its cell of 6 atoms, which counts as only a trace, so the final run had no spin."]}, "run_times": {"relaxation_and_ground_state": ["The learned potential PET-MAD, first guess at the structure, which DFT may not use (6 atoms): 13 s on 4 vCPUs (AMD EPYC).", "r²SCAN single point, 12 runs: from 7 s (6 atoms, 441 k-points, light settings) to 23 s (12 atoms, 245 k-points, spin-polarised, light settings) on 4 vCPUs (Intel Xeon), summing to 2.7 min.", "r²SCAN single point, 2 runs (12 atoms, spin-polarised, light settings): 9 s (240 k-points) and 16 s (216 k-points) on 16 vCPUs (Intel Xeon).", "r²SCAN relaxation (6 atoms, 441 k-points, spin-polarised, 5 steps): 11 s on 16 vCPUs (Intel Xeon).", "r²SCAN single point with band energies (6 atoms, 490 k-points, bands at 171 k-points): 21 s on 4 vCPUs (Intel Xeon).", "Together these used 23 vCPU-minutes."]}}